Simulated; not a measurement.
{"property": "capture of carriers at a defect's level", "host": "β-Si₃N₄", "formula": "Si3N4", "space_group": "P6_3/m", "defect": "Mg on a site of Si next to Si on a site of N", "symbol": "Mg_Si–Si_N", "level": "(-2/-3)", "lies_on": "site 2 of N's 2 kinds (3 Si at a mean 1.74 Å in the crystal)", "series": ["Capture at the levels of Mg_Si–Si_N in β-Si₃N₄", "Capture at the (-2/-3) level of Mg_Si in β-Si₃N₄, alone and with a neighbouring defect", "Capture at the (-2/-3) level of Si_N in β-Si₃N₄, alone and with a neighbouring defect"], "method": "Every value is calculated by DFT, and not measured, in our plane-wave PAW DFT code. Each is under its method's name: the screened hybrid HSE06; DD-r²SCAN, which is r²SCAN with a share of 1/ε∞ = 0.248 of unscreened exact exchange; the middle-range hybrid HISS; or plain r²SCAN, whose gap is too narrow. The cell has 168 sites, on r²SCAN's lattice, with one mean-value k-point and smooth cutoffs centred on 480 eV (HSE06 and HISS) and 510 eV (DD-r²SCAN and r²SCAN). Each charge's start came from a search of many sites, shapes and spins in r²SCAN and HSE06, on an earlier build. HSE06 relaxed those starts. To find two states that a downhill path joins, one charge's structure is then given the other charge and relaxed. Each method relaxed both states at those spins, and followed each along the line through the minima, with closed shells kept unpolarised. Lower electronic states were searched for at both minima's structures, and not at the other points. The points take a looser SCF tolerance than the default, which moved a test's energy by under 0.2 meV. Where the carrier leaves its orbital on the defect, the difference of the two curves is extended as a straight line. Levels have Kumagai and Oba's correction (Phys. Rev. B 89, 195205), and count from that method's own band edges. The ions beyond the cell are added, as a second vibration that a point charge displaces, to the relaxation energies, Huang–Rhys factors, light, barriers and cross-sections. Cross-sections follow Alkauskas, Yan and Van de Walle (Phys. Rev. B 90, 075202), on each method's anharmonic curves. All take HSE06's electron–phonon coupling with the bands within 26 meV of the edge, uncorrected for the cell's charge, and a point charge's Sommerfeld factor at HSE06's harmonic mean mass. That analysis is by our own code. There is no spin–orbit coupling, dispersion term, vibrational entropy or narrowing of the gap by vibrations.", "lab_check": {"result": "This kind missed most of the marks that were set before it was compared with measurements. Only its levels passed. The figures are HSE06's, mostly for Si, Ge and GaN, and no gate oxide or silicon nitride was checked.", "levels": "Passed in HSE06 and DD-r²SCAN, and missed in the other two. 55 of 57 were found, and missed by 0.13 eV on average (10% of the gap), and by up to 0.67. DD-r²SCAN's missed by 0.13, HISS's by 0.18 and r²SCAN's by 0.28. Differences within a host missed by 0.14 eV, which is 90% of their mean size, though those over 0.2 eV had the right sign in 93% of pairs. The only three in oxides (Ga₂O₃ and ZnO) were all about 0.4 eV too shallow (34 to 71% of their depth). HSE06's gaps of GaN and AlN are 8% too narrow, and the other hybrids' 5 to 16% too wide. Oxides' gaps may be further off.", "relaxation_energies": "Missed. 20 were too large by 0.17 eV on average (53% of the measured mean), as an offset and not a factor, and the other hybrids' were larger still. In GaN about 0.07 eV of that comes from how the measured ones are defined. Changes within a host were good to 28%, and those over 0.1 eV had the right sign in 96% of pairs. Ten phonon energies were 37% too low, largely as they leave out the ions beyond the cell.", "light": "Missed. All 16 energies were too low, by 0.45 eV on average (17%; DD-r²SCAN's missed by 12% and HISS's by 11%) and by up to 1.3 in ZnO, though changes over 0.2 eV within a host all had the right sign. Ten widths in GaN were within 11% on average, but their order was unreliable.", "cross_sections": "Missed badly. 30 of 44 got a value. The 16 that release under three times their relaxation energy were off by a median factor of 10, and by up to 10⁵. The other 14 were off by a median factor of about 6,000, and by up to 10¹⁰ or more, nearly all too low, as were all 7 at attractive centres.", "barriers": "Missed. The cross-sections' own had a value for only 11, which missed by 0.02 eV on average, or as much as their size. Of the 16 classical barriers on the curves, 8 were under 0.1 eV, and the rest were 0.12 to 2.3 eV. So a high barrier or a small cross-section here doesn't show that the real capture is slow."}, "known_error": "A random sample, of 69 levels of 25 defects, was repeated in HSE06 in a cell about twice as large, at one k-point. In gaps over 2 eV the levels moved by 0.3% of the gap on average, the relaxation energies by 1.5% of their mean and the barriers by 5% of theirs. In narrower gaps those were 1.3%, 7% and 27%, the last mostly in a few cases. Cross-sections typically moved under twofold, but at worst by over 10⁵ (in Ge). By the later, fuller set of those repeats, about one in nine distances between the minima, and one in seven Huang–Rhys factors, moved by 10% or more. Searching 26 crossings in all coordinates changed their barriers by about 20% of their mean, and lowered 5 by over 0.1 eV. In a small cell, VASP's HSE06 repeated 172 sums of the two relaxation energies to 0.3% of their mean in the wider gaps, and to 0.5% in the narrower. In one more it ended in another electronic state, and was 55% higher. A barrier that rests on an extended curve is rough. Searching 61 defects again, with three times the random moves, found a lower state at 7 of their 183 stable charges (4%).", "definitions": "Q is the mass-weighted distance along the straight line from the higher charge's minimum (x = 0) to the lower's (x = 1). A charge's relaxation energy is its energy at the other's structure above its own minimum. Its phonon energy is from the cell's curvature along Q about that minimum, and its Huang–Rhys factor counts the phonons in its relaxation. A barrier on the curves is the least classical energy at which the two states meet, with the carrier at its band's edge. Tunnelling or a crossing off the line can make a real activation energy far lower, and a repulsive centre's field adds to it. Marcus's is (released − λ)²/4λ, for the mean relaxation energy λ, where the two are within twofold. A capture is inverted if it releases more than the final charge's relaxation energy. Light's energies are vertical ones, between the level and that band's edge. They're given where they lie in the gap and both charges keep the carrier on the defect, and don't show that it glows. A width is at half height, for a Gaussian. It takes one vibration along the line for all those in the cell, and so is narrower than they would give wherever soft and stiff ones both take part. A cross-section is for direct capture by many phonons alone, into one final structure, and is the coefficient over √(3kT/m), with the density-of-states mass. It leaves out capture through excited or hydrogen-like states, other vibrations, Auger capture and light, so a real one can be far larger. The carrier is taken to be in its band, though many oxides trap holes by themselves. A host's atom between the sites, with an empty site beside it, has sometimes just swung aside by about 1 Å, with its bonds whole. A small v is a vacancy.", "notes_with_values_in_HSE06_unless_they_name_another_method": ["Some of these results are doubtful; see the notes after them."], "band_gap_eV": {"HSE06": 5.77, "DD-r²SCAN": 6.95, "HISS": 6.62, "r²SCAN": 4.99}, "level_above_valence_band_eV": {"HSE06": 4.27, "DD-r²SCAN": 4.94, "HISS": 4.91, "r²SCAN": 3.69}, "distance_between_the_minima_u½Å": {"HSE06": 2.49, "DD-r²SCAN": 2.52, "HISS": 2.59, "r²SCAN": 2.45}, "longest_move_of_an_atom_Å": {"HSE06": 0.25, "DD-r²SCAN": 0.26, "HISS": 0.27, "r²SCAN": 0.25}, "part_of_each_relaxation_energy_from_ions_beyond_the_cell_eV": 0.21, "states": [{"charge": -2, "net_spin_μB": 1, "structure_in_HSE06": "One Si lies between the sites, with 3 Si at 2.21 to 2.84 Å, 1 Mg at 2.46 Å and 4 N at 2.79 to 2.83 Å. One Mg lies 0.75 Å from a 4-fold site of Si, with 4 N at 1.89 to 2.29 Å and 1 Si at 2.46 Å. A 3-fold site of N is empty, 1.16 Å from the Si and 2.48 Å from the Mg. Those two atoms are 2.46 Å apart.", "relaxation_energy_eV": {"HSE06": 1.15, "DD-r²SCAN": 1.22, "HISS": 1.26, "r²SCAN": 1.1}, "phonon_energy_meV": {"HSE06": 37, "DD-r²SCAN": 37, "HISS": 38, "r²SCAN": 36}, "Huang_Rhys_factor": {"HSE06": 27.0, "DD-r²SCAN": 29.0, "HISS": 29.0, "r²SCAN": 27.0}}, {"charge": -3, "net_spin_μB": 0, "structure_in_HSE06": "One Si lies between the sites, with 3 Si at 2.18 to 2.42 Å, 1 Mg at 2.40 Å and 2 N at 2.82 Å. One Mg lies 0.50 Å from a 4-fold site of Si, with 3 N at 1.90 to 1.96 Å and 1 Si at 2.40 Å. A 3-fold site of N is empty, 1.21 Å from the Si and 2.23 Å from the Mg. Those two atoms are 2.40 Å apart.", "relaxation_energy_eV": {"HSE06": 1.11, "DD-r²SCAN": 1.15, "HISS": 1.16, "r²SCAN": 1.09}, "phonon_energy_meV": {"HSE06": 42, "DD-r²SCAN": 42, "HISS": 43, "r²SCAN": 42}, "Huang_Rhys_factor": {"HSE06": 23.0, "DD-r²SCAN": 24.0, "HISS": 24.0, "r²SCAN": 23.0}}], "electron_capture": {"reaction": "Mg_Si–Si_N(-2) + e⁻ → Mg_Si–Si_N(-3)", "centre": "repulsive", "energy_released_eV": {"HSE06": 1.49, "DD-r²SCAN": 2.01, "HISS": 1.71, "r²SCAN": 1.3}, "barrier_on_the_curves_eV": {"HSE06": 0.05, "r²SCAN": 0.01}, "Marcus's_barrier_eV": {"HSE06": 0.03, "DD-r²SCAN": 0.15, "HISS": 0.05, "r²SCAN": 0.01}, "emitted_light_eV": {"HSE06": 0.39, "DD-r²SCAN": 0.87, "HISS": 0.56, "r²SCAN": 0.2}, "its_width_at_0_K_eV": {"DD-r²SCAN": 0.53}, "absorbed_light_that_frees_the_carrier_eV": {"HSE06": 2.64, "DD-r²SCAN": 3.23, "HISS": 2.98, "r²SCAN": 2.4}, "doubts_on_the_cross_section": "With the coupling at Mg_Si–Si_N(-2) instead, HSE06 gives 2.2e-21 cm². A point charge overstates the repulsion of so heavy or weakly screened a carrier.", "direct_multiphonon_cross_section_at_300_K_cm²": {"HSE06": 3.1e-19, "DD-r²SCAN": 7.4e-21, "HISS": 1e-19, "r²SCAN": 6.5e-19}, "its_range_among_the_hybrids_in_decades": 1.6, "in_HSE06": {"coupling_eV_per_u½Å": 0.083, "coupling_taken_at": "Mg_Si–Si_N(-3)", "Sommerfeld_factor_at_300_K": 1.1e-05, "coefficient_at_300_K_cm³_per_s": 4.3e-12, "cross_section_cm²": {"150 K": 8.2e-21, "450 K": 1.8e-18}, "its_activation_energy_near_300_K_eV": 0.12}}, "hole_capture": {"reaction": "Mg_Si–Si_N(-3) + h⁺ → Mg_Si–Si_N(-2)", "centre": "attractive", "energy_released_eV": {"HSE06": 4.27, "DD-r²SCAN": 4.94, "HISS": 4.91, "r²SCAN": 3.69}, "barrier_rests_on_an_extended_curve_in": "HSE06, DD-r²SCAN and HISS", "barrier_on_the_curves_eV": {"HSE06": "over 2.5", "DD-r²SCAN": "over 2.5", "HISS": "over 2.5", "r²SCAN": "not found, as too few points count"}, "Marcus's_barrier_eV": {"HSE06": 2.2, "DD-r²SCAN": "over 2.5", "HISS": "over 2.5", "r²SCAN": 1.53}, "emitted_light_eV": {"HSE06": 3.13, "DD-r²SCAN": 3.72, "HISS": 3.65, "r²SCAN": 2.59}, "its_width_at_0_K_eV": {"HSE06": 0.57, "DD-r²SCAN": 0.58, "HISS": 0.58, "r²SCAN": 0.56}, "absorbed_light_that_frees_the_carrier_eV": {"HSE06": 5.38, "DD-r²SCAN": 6.09, "HISS": 6.07, "r²SCAN": 4.78}, "doubts_on_the_cross_section": "In HSE06 the capture releases over three times its relaxation energy, where one vibration gives far too little, and other routes usually take over. An attractive centre often captures much faster through its hydrogen-like states.", "direct_multiphonon_cross_section_at_300_K_cm²": {"HSE06": "under 1e-24", "DD-r²SCAN": "under 1e-24", "HISS": "under 1e-24"}, "in_HSE06": {"coupling_eV_per_u½Å": 0.012, "coupling_taken_at": "Mg_Si–Si_N(-2)", "Sommerfeld_factor_at_300_K": 62.0}}, "agreement_between_methods": {"the_level_lies": {"in the gap's upper half": "HSE06, DD-r²SCAN, HISS and r²SCAN"}, "the_lower_barrier_on_the_curves_is": {"the electron's": "HSE06, DD-r²SCAN and HISS"}, "the_electron's_capture_is": {"inverted": "HSE06, DD-r²SCAN, HISS and r²SCAN"}, "the_hole's_capture_is": {"inverted": "HSE06, DD-r²SCAN, HISS and r²SCAN"}, "range_of_λ_among_the_hybrids_as_percent_of_its_mean": 7}, "atoms_in_HSE06": {"orbital_that_takes_the_carrier": "By Löwdin's projections at x = 0.5 and one k-point, which can make like atoms differ, it has 53% on Si1 (mostly p), 7% on N6 (mostly p) and 7% on N5 (mostly p), and 2% on the half of the atoms that is furthest from the defect.", "bonds_and_near_distances_that_change_most_Å_from_-2_to_-3": ["Si4–Si1 2.837 → 2.424", "N4–Mg1 2.287 → 2.574", "Si4–N8 1.749 → 1.884", "Si1–Mg1 2.465 → 2.400", "Si4–N7 1.760 → 1.813", "Si4–N5 1.756 → 1.805"], "columns": "atom | place at x = 0, in Å from the defect's middle | move to x = 1, in Å | moments at x = 0 and 1, in μB | Bader charges likewise", "nearest_atoms": ["Si1 | 0.69 0.69 0.00 | 0.06 0.16 0.00 | 0.41 0.00 | 0.50 0.05", "Mg1 | -0.25 -1.58 0.00 | 0.02 0.25 0.00 | 0.09 0.00 | 1.67 1.67", "Si2 | -0.43 1.83 -1.53 | 0.03 0.04 -0.01 | 0.06 0.00 | 1.77 1.77", "Si3 | -0.43 1.83 1.53 | 0.02 0.04 0.01 | 0.06 0.00 | 1.78 1.77", "N1 | -2.13 -1.65 -0.01 | 0.02 0.02 0.00 | 0.01 0.00 | -2.39 -2.39", "N2 | 0.65 -1.50 1.72 | -0.03 -0.07 0.02 | 0.05 0.00 | -2.36 -2.38", "N3 | 0.65 -1.51 -1.73 | -0.03 -0.07 -0.03 | 0.05 0.00 | -2.36 -2.38", "N4 | -0.48 -3.86 0.00 | 0.00 -0.04 0.00 | 0.00 0.00 | -2.42 -2.41", "N5 | 0.86 3.06 1.53 | -0.05 0.08 0.11 | 0.05 0.00 | -2.39 -2.39", "N6 | 0.86 3.06 -1.53 | -0.05 0.08 -0.12 | 0.05 0.00 | -2.39 -2.39", "Si4 | 1.66 3.36 0.00 | -0.11 -0.22 0.00 | 0.04 0.00 | 3.15 2.89", "N7 | 3.29 2.69 0.00 | 0.02 0.02 0.00 | 0.01 0.00 | -2.40 -2.39", "N8 | 1.93 5.09 0.00 | -0.03 -0.09 0.00 | 0.00 0.00 | -2.40 -2.37"]}, "curves_in_HSE06": {"columns": "x | Q in u½Å | the cell's energy in eV above its own minimum, of Mg_Si–Si_N(-2) | of Mg_Si–Si_N(-3). Brackets mark a point that the curve leaves out, as one charge's electrons are changing their state there or before it, and a dash one that wasn't obtained.", "points": ["-1.41 | -3.49 | 2.630 | 4.874", "-1.07 | -2.67 | 1.428 | 3.483", "-0.74 | -1.84 | 0.630 | 2.426", "-0.39 | -0.96 | 0.159 | 1.589", "0.00 | 0.00 | 0.000 | 0.902", "0.25 | 0.62 | 0.059 | 0.548", "0.50 | 1.24 | 0.233 | 0.266", "0.75 | 1.86 | 0.523 | 0.073", "1.00 | 2.49 | 0.940 | 0.000", "1.36 | 3.37 | 1.793 | 0.184", "1.63 | 4.04 | 2.696 | 0.636", "1.90 | 4.71 | 3.881 | 1.437", "2.15 | 5.36 | (5.402) | 2.645"]}, "host_crystal": {"primitive_cell_Å": ["0.0000 0.0000 -2.9061", "3.8027 -6.5865 0.0000", "-7.6055 0.0000 0.0000"], "supercell_matrix": [[0, 2, 1], [0, 1, -1], [-4, -1, 0]], "nearest_image_Å": 13.2, "means_over_directions_in_r²SCAN": {"optical_permittivity": 4.02, "static_permittivity": 7.75, "mean_longitudinal_optical_phonon_meV": 130}, "masses_of_one_band_and_valley_in_HSE06": {"electron": {"density_of_states": 0.71, "harmonic_mean": 0.47}, "hole": {"density_of_states": 1.0, "harmonic_mean": 0.96}}}, "notes_on_the_results": {"notes_with_values_in_HSE06_unless_they_name_another_method": ["In the search for starts this pair at -3 lay above its separated parts at every Fermi level, so there it isn't bound, and would last only while they can't move."]}, "run_times": ["HSE06 relaxation and search for lower electronic states in our DFT code, 3 runs (168 atoms): 19 to 22 s each on one H100.", "HSE06 in our DFT code: both charges' relaxations, the points of both curves, and the searches for lower electronic states (168 atoms): 123 s on one H100.", "HSE06 relaxation of the perfect supercell, and band edges in the primitive cell, in our DFT code (168 atoms): 27 s on one H200.", "HSE06 electron–phonon couplings with the band edges in our DFT code (168 atoms): 109 s on one H100.", "DD-r²SCAN in our DFT code: both charges' relaxations, the points of both curves, and the searches for lower electronic states (168 atoms): 161 s on one H100.", "DD-r²SCAN relaxation of the perfect supercell, and band edges in the primitive cell, in our DFT code (168 atoms): 17 s on one H200.", "HISS in our DFT code: both charges' relaxations, the points of both curves, and the searches for lower electronic states (168 atoms): 170 s on one H100.", "HISS relaxation of the perfect supercell, and band edges in the primitive cell, in our DFT code (168 atoms): 37 s on one H200.", "r²SCAN in our DFT code: both charges' relaxations, the points of both curves, and the searches for lower electronic states (168 atoms): 506 s on 32 vCPUs (AMD EPYC 9755).", "r²SCAN relaxation of the perfect supercell, and band edges in the primitive cell, in our DFT code (168 atoms): 12 s on 32 vCPUs (AMD EPYC)."]}